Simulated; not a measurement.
{"formula": "Sc4ON", "space_group": "Imma", "property": "orbital make-up of the electronic states", "method": {"name": "r²SCAN, with Löwdin's projections of the states", "program": "our DFT code", "known_error": "In our tests on 61 crystals, our DFT code and VASP agreed within 0.05 eV on a centre and 1 point on a share nine times in ten, but another choice of orbitals often changes a share by 10 to 60% of itself, and typically moves a centre by 0.1 eV, or by 0.3 for an early metal's d and 0.7 for a metal's p."}, "notes": ["Our DFT code projects the states on free atoms' orbitals, made orthogonal by Löwdin's method, and our own script averages over energy, so counts and shares are approximate.", "A shell's centre is the mean energy of the middle 80% of its filled states, over all its element's atoms, and its marks are the means around their 10% and 90% points. Its count includes its share of the bonds, so a formally empty shell has one too.", "What a shell has below the lowest energy that is counted, as in the 2s bands of N, O and F, is left out, so its count can be short.", "Energies are from the Fermi level, and states are counted down to −12 eV. A shell may have gaps between its marks, so its centre is a mean and needn't be a level. Weight in a distant band can pull a mark far out, and the centre too.", "Densities of states are of both spins, and are converged to about 5%, except beside narrow peaks and in dips. Those at the Fermi level are averaged over about 0.1 eV, so beside a steep edge they take in its tail.", "The rest of the states lies in shells that aren't named, such as most elements' outer s, or in no orbital, as between the atoms. Most metals' empty p shells aren't projected on, so their neighbours' counts and shares take in part of that weight.", "The d shell of Sc is wide enough to take in part of the neighbours' states, so its weight in the filled states and at the Fermi level can be too high."], "caution": "The crystal's structure or ground state is in some doubt; see the notes after the results.", "values": {"filled_shells": {"Sc 3d": {"electrons_per_atom": 1.7, "centre_eV": -1.9, "lower_mark_eV": -6.0, "upper_mark_eV": -0.2}, "O 2p": {"electrons_per_atom": 5.0, "centre_eV": -6.75, "lower_mark_eV": -7.1, "upper_mark_eV": -5.9}, "N 2p": {"electrons_per_atom": 4.2, "centre_eV": -4.56, "lower_mark_eV": -5.1, "upper_mark_eV": -3.7}}, "states_at_the_fermi_level_per_eV_per_atom": 0.68, "mean_states_per_eV_per_atom_in_ranges_from_the_fermi_level": {"−1.5 to 0 eV": 0.58, "−0.3 to 0 eV": 0.61, "0 to 0.3 eV": 0.66, "0 to 1.5 eV": 0.76}, "shares_at_the_fermi_level_percent": {"Sc 3d": 89, "N 2p": 1, "O 2p": 1, "the rest": 8}, "states_at_the_fermi_level_per_eV_per_atom_of_its_element": {"Sc 3d": 0.91, "O 2p": 0.042, "N 2p": 0.061}}, "structure": {"cell": {"a": 6.431, "b": 6.435, "c": 9.076}, "sites": [["Sc", "8h", 0, 0.0129, 0.2467], ["Sc", "8i", 0.2412, 0.25, 0.007], ["O", "4a", 0, 0, 0], ["N", "4c", 0.25, 0.25, 0.25]], "relaxed_in": "r²SCAN", "starting_structure": "a calculated one from the Alexandria database"}, "ground_state": {"method": "r²SCAN", "program": "our DFT code", "energy_above_hull_meV_per_atom": 85, "magnetic_order": "ferromagnetic", "kind_of_order_is_decided_in_this_method": false}, "notes_on_the_results": {"notes": ["Within 1.5 eV of the Fermi level the density of states, per eV and atom and averaged over about 0.1 eV, is highest (1.32) at +1.00 eV. It stays above half of that from +0.63 to +1.33 eV. Within 1.5 eV of the Fermi level it is lowest (0.13) at −1.40 eV.", "The remaining notes are on the crystal's structure and ground state.", "The magnetic order is undecided, since a rougher run with opposed spins, which are slight within the atomic spheres, ended near or below parallel spins and wasn't followed up. DFT often gives a metal weak moments that the real one lacks, so this one's may not be real."]}, "run_times": {"this_property": ["Our DFT code, r²SCAN single point with density of states (12 atoms, 8×8×8 k-mesh, 15×15×15 k-mesh for the density of states, spin-polarised): 1.7 min on 16 vCPUs (Intel Xeon)."]}}